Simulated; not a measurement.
{"formula": "CuCdCl4", "space_group": "C2/c", "property": "effective masses", "method": {"name": "r²SCAN+rVV10 without spin–orbit coupling or phonons, as the bare bands' conductivity masses, averaged over each edge's carriers at 300 K", "program": "The DFT code and BoltzTraP2 26.3.1"}, "notes": ["The layers lie in the bc plane.", "A carrier's mass is the harmonic mean over directions.", "The distance to the next band is the least at one k-point, among the states within 0.1 eV of the edge.", "The moments are held in their order, which a real crystal may have lost at 300 K. Another order, even of nearly the same energy, can halve or double a heavy mass.", "Values are capped at 50 mₑ. A heavier mass is only rough, and the interpolation's noise can make it far too light.", "The remaining notes are on the crystal's structure and ground state.", "Without a U, the gap in r²SCAN+rVV10 of a compound with moments on an open d shell can be several times too narrow.", "r²SCAN+rVV10 can choose the wrong magnetic order, or give one to a crystal that really has none."], "caution": "Some of these results are doubtful; see the notes after them.", "structure": {"cell": {"a": 15.28, "b": 3.796, "c": 12.59, "beta": 131.65}, "sites": [["Cu", "4a", 0, 0, 0], ["Cd", "4e", 0, 0.4842, 0.25], ["Cl", "8f", 0.1204, 0.0242, 0.947], ["Cl", "8f", 0.1213, 0.3954, 0.1787]], "relaxed_in": "r²SCAN+rVV10", "starting_structure": "a calculated one from the Alexandria database"}, "values": {"electron_mass_mₑ": "over 50", "electron_masses_by_direction_mₑ": {"along b": "over 50", "at 3° from c": "over 50", "at 3° from the normal to the bc plane": "over 50"}, "electron_mass_within_layers_mₑ": "over 50", "electron_density_of_states_mass_mₑ": 30, "effective_density_of_conduction_states_at_300_K_per_cm3": 4e+21, "distance_to_the_next_conduction_band_of_its_spin_eV": 0.0, "hole_mass_mₑ": 4.3, "hole_masses_by_direction_mₑ": {"along b": 1.8, "along c": 8.7, "normal to the bc plane": 30}, "hole_mass_within_layers_mₑ": 3.0, "hole_density_of_states_mass_mₑ": 6.0, "effective_density_of_valence_states_at_300_K_per_cm3": 3.7e+20, "distance_to_the_next_valence_band_of_its_spin_eV": 0.0}, "ground_state": {"method": "r²SCAN+rVV10", "program": "dft", "energy_above_hull_meV_per_atom": 26, "magnetic_order": "antiferromagnetic"}, "notes_on_the_results": {"notes": ["Electrons: 60 mₑ along b, 150 at 3° from c and 250 at 3° from the normal to the bc plane, with a harmonic mean of 110. Within the layers the mass runs from 60 mₑ along b to 150 along c, with a harmonic mean of 85. Their density-of-states mass, with all bands and valleys, is 29.5 mₑ. At the edge's own wavevector, the next band of its spin lies 0.01 eV higher. Among the states within 0.1 eV of the edge, that vertical distance falls to zero.", "The gap of these bands, 1.19 eV, is well under HSE06's, 2.97, but HSE06 can overstate the gaps of such compounds, so either may be the nearer.", "The magnetic cell is twice as large as the crystal's primitive cell. That folds the bands, so the next band can be the same one, brought from another wavevector."], "on_the_method": {"known_error": "We have no test on magnets or on bands as narrow as its electrons' and holes', whose masses depend strongly on the functional, and whose real carriers often hop as small polarons."}}, "run_times": {"this_property": ["r²SCAN+rVV10 single point with band energies, 8 runs (24 atoms, 72 k-points, spin-polarised): from 31 s (bands at 1 k-point) to 3.5 min (bands at 160 k-points) on 16 vCPUs (Intel Xeon), summing to 19 min.", "BoltzTraP2, band interpolation and Boltzmann transport (24 atoms, 16 bands, 440 irreducible k-points): 5 s on 4 vCPUs (AMD EPYC).", "Together these used 4.9 vCPU-hours."]}}